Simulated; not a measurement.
{"formula": "MnPuF6", "space_group": "Fm-3m", "property": "relaxed structure and formation energy", "method": {"name": "r²SCAN+U (U = 1.7 eV on Mn and 1 eV on Pu)", "program": "dft", "known_error": "On 18 oxides and halides of Np and Pu in our tests, each left out of the fit of its elements' energies, it missed measured formation enthalpies by 0.04 eV per atom on average, but, partly against estimated enthalpies, it put some halides 0.05 to 0.27 too low."}, "notes": ["A learned potential took the relaxation's first steps, and DFT finished it. No distortion of lower symmetry was looked for, except any that an order of spins or orbitals brings, so the crystal may be unstable against one.", "The values with spin–orbit coupling rest on a further run, with no atom moved and the spins started along c. All the others leave it out.", "The hull is built from a list of measured and predicted phases of these elements, in the same method. Most of those were relaxed by a learned potential and then loosely by DFT, which in a few left the potential's cell as it was.", "The energies of the metals with a U, and of O₂, F₂ and Cl₂, each have a shift that is fitted to measured formation enthalpies.", "In our tests on fluorides of Cr and Co, the method favoured the metal's higher valence by about 0.2 eV per metal atom, which bears on the energy above the hull.", "The density takes Pu's mass number as 244.", "The formation energy is relative to Mn's fitted energy, Pu's fitted energy and F₂'s fitted energy.", "Our list of phases has no other structure of this formula, so none was compared.", "The moments on plutonium are the spins alone, without the orbital moment, which opposes the spin and is usually as large or larger. The real moments on plutonium, and their order, may be quite different, or they may vanish.", "Plutonium has no stable isotope, so this crystal is radioactive.", "The formation energy isn't corrected for spin–orbit coupling.", "In our tests on five chlorides and bromides, the gap in r²SCAN with a U was up to 1.5 eV too narrow. We have tested no fluoride, whose gap may be several eV too narrow.", "r²SCAN+U can choose the wrong magnetic order, or give one to a crystal that really has none."], "caution": "Some of these results are doubtful; see the notes after them.", "structure": {"cell": {"a": 8.512}, "sites": [["Mn", "4a", 0, 0, 0], ["Pu", "4b", 0.5, 0.5, 0.5], ["F", "24e", 0.2449, 0, 0]], "relaxed_in": "r²SCAN+U (U = 1.7 eV on Mn and 1 eV on Pu)", "before_relaxation": {"source": "a calculated one from the Alexandria database", "space_group": "Fm-3m", "cell": {"a": 8.549}, "sites": [["Mn", "4a", 0, 0, 0], ["Pu", "4b", 0.5, 0.5, 0.5], ["F", "24e", 0.2463, 0, 0]]}}, "values": {"formation_energy_eV_per_atom": -3.492, "energy_above_hull_meV_per_atom": 47, "band_gap_eV": 1.06, "gap_is_direct": false, "least_direct_gap_eV": 1.24, "density_g_per_cm3": 4.45, "volume_Å3_per_atom": 19.27, "magnetic_order": "ferromagnetic", "kind_of_order_is_decided_in_this_method": true, "net_moment_μB_per_formula_unit": 9.0, "band_gap_with_spin_orbit_eV": 1.09, "dimensions_of_bonding": 3, "is_polar": false, "nearest_neighbours_Å": {"Mn–F": 2.08, "Pu–F": 2.17}, "neighbours": {"Mn": "6 F at 2.08 Å [MnF₆ octahedron]", "Pu": "6 F at 2.17 Å [PuF₆ octahedron]", "F": "1 Mn at 2.08 Å and 1 Pu at 2.17 Å"}, "lowest_mixture_of_other_formulas": [{"formula": "PuF4", "space_group": "C2/c", "share_of_atoms": 0.625, "formation_energy_eV_per_atom": -3.89, "structure_is_from": "the Materials Project"}, {"formula": "MnF2", "space_group": "P4_2/mnm", "share_of_atoms": 0.375, "formation_energy_eV_per_atom": -2.953, "structure_is_from": "the Materials Project"}], "energy_above_that_mixture_meV_per_atom": 47}, "notes_on_the_results": {"notes": ["Through its 6 F, Mn shares corners with 6 Pu. Through its 6 F, Pu shares corners with 6 Mn.", "An order of the f orbitals strains the crystal by up to 2.6% and shifts atoms by up to 0.03 Å, which is averaged out in the structure that is given.", "Occupations of the d and f shells' natural orbitals, out of 1 for each spin, with U = 1.7 eV on Mn and 1 eV on Pu: Mn, majority 1.00 × 3, 0.96 × 2 and minority 0.07 × 2, 0.02 × 3; Pu, majority 0.99 × 4, 0.16 × 2, 0.11 and minority 0.08 × 3, 0.03 × 3, 0.00. These 5f orbitals are found without spin–orbit coupling, which would mix them, so the real states are combinations of them.", "The electrons with a U may settle in several states, and this is the lowest that a search found in this cell. The orbitals with a U have less symmetry than the starting structure, and the atoms were free to follow. An order of f orbitals can distort a crystal far more here than it really does.", "Both edges of the gap belong to the majority spin. The least direct gap within one spin lies at L."]}, "run_times": {"relaxation_and_ground_state": ["The learned potential PET-OMat, first guess at the structure, which DFT may not use (8 atoms): 8 s on 4 vCPUs (Intel Xeon).", "r²SCAN+U single point, 15 runs (spin-polarised): from 14 s (8 atoms, 50 k-points, light settings) to 2.2 min (16 atoms, 36 k-points) on 4 vCPUs (Intel Xeon), summing to 10 min.", "r²SCAN+U single point, 5 runs (spin-polarised): from 27 s (16 atoms, 140 k-points) to 5.9 min (32 atoms, 128 k-points) on 16 vCPUs, summing to 12 min.", "r²SCAN+U search for the lowest filling of the orbitals, 4 runs (spin-polarised, light settings): from 12 s (8 atoms, 16 k-points) to 8.4 min (16 atoms, 8 k-points) on 4 vCPUs (Intel Xeon), summing to 12 min.", "r²SCAN+U relaxation, 3 runs (8 atoms, 4×4×4 k-mesh, spin-polarised): from 78 s (5 steps) to 6.0 min (12 steps) on 4 vCPUs (Intel Xeon), summing to 8.8 min.", "r²SCAN+U relaxation, 4 runs (spin-polarised): from 24 s (8 atoms, 320 k-points, 2 steps) to 6.0 min (16 atoms, 36 k-points, 16 steps) on 16 vCPUs, summing to 10 min.", "r²SCAN+U single point with band energies, 2 runs (8 atoms, 8×8×8 k-mesh, spin-polarised): 15 s (bands at 60 k-points) and 32 s (bands at 27 k-points) on 16 vCPUs.", "r²SCAN+U single point with band energies (8 atoms, 50 k-points, bands at 14 k-points, spin-polarised): 28 s on 4 vCPUs (Intel Xeon).", "r²SCAN+U+SOC single point with band energies (8 atoms, 50 k-points, bands at 14 k-points): 2.8 min on 4 vCPUs (Intel Xeon).", "Together these used 8.3 vCPU-hours."]}}